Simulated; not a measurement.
{"formula": "CaPtIn5", "space_group": "P4/mmm", "property": "Bader charges", "method": {"name": "r²SCAN, with Bader's analysis of the density", "program": "our DFT code", "known_error": "In our tests on over 100 crystals, our DFT code's and VASP's mean charges of an element differed by 0.01 e in the median, and by about 0.3 e at most, in perchlorates, where our DFT code's match a calculation with all the electrons."}, "notes": ["Sites are numbered by element in the order of the structure's list, and are given only where an element's atoms differ by 0.05 e or more.", "A Bader charge is not an oxidation state: in a salt it's usually smaller, and in an alloy it also counts how the atoms share the space.", "Our own script averages the atoms' charges, and gives any maximum of the density on a bond between two like atoms of a non-metal or metalloid to those atoms.", "Electrons between the atoms, as in an electride, count as an atom's unless the density has a maximum there.", "The values leave out spin–orbit coupling."], "values": {"mean_charges_e": {"Ca": 1.29, "Pt": -1.34, "In": 0.01}, "charges_of_unlike_sites_e": {"In1": -0.44, "In2": 0.12}, "mean_basin_volumes_Å3": {"Ca": 14.1, "Pt": 25.6, "In": 25.3}}, "structure": {"cell": {"a": 4.706, "c": 7.506}, "sites": [["Ca", "1a", 0, 0, 0], ["Pt", "1b", 0, 0, 0.5], ["In", "1c", 0.5, 0.5, 0], ["In", "4i", 0, 0.5, 0.298]], "relaxed_in": "r²SCAN", "starting_structure": "a calculated one from the Open Quantum Materials Database"}, "ground_state": {"method": "r²SCAN", "program": "our DFT code", "energy_above_hull_meV_per_atom": 16, "magnetic_order": "none"}, "run_times": {"this_property": ["Our DFT code, r²SCAN single point with Bader charges (7 atoms, 512 k-points): 17 s on 4 vCPUs (AMD EPYC)."]}}